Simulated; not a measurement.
{"formula": "Ba2LuRuO6", "space_group": "Fm-3m", "property": "altermagnetism and spin splitting", "method": {"name": "r²SCAN", "program": "dft", "known_error": "Its classing of a given order agreed with a second analysis for all 137 antiferromagnets in our tests, so it is as sure as the calculated order and structure."}, "notes": ["These values belong to the calculated collinear order, which may well not be the real one, and another order would have others.", "The remaining notes are on the crystal's structure and ground state.", "r²SCAN can choose the wrong magnetic order, or give one to a crystal that really has none."], "caution": "The crystal's structure or ground state is in some doubt; see the notes after the results.", "structure": {"cell": {"a": 8.281}, "sites": [["Ba", "8c", 0.25, 0.25, 0.25], ["Lu", "4a", 0, 0, 0], ["Ru", "4b", 0.5, 0.5, 0.5], ["O", "24e", 0.2633, 0, 0]], "relaxed_in": "r²SCAN", "starting_structure": "a measured one from the Crystallography Open Database"}, "values": {"is_altermagnet": false, "largest_spin_moment_within_a_sphere_μB": 1.56}, "measured": ["Measured: ordered moment 2.06 μB (powder, for Ru, neutron diffraction).", "Measured: ordered moment 2.43 μB (for Ru, with the magnetic form factor of Zr⁺, at 5 K, by neutron diffraction, on a powder)."], "ground_state": {"method": "r²SCAN", "program": "dft", "energy_above_hull_meV_per_atom": 0, "magnetic_order": "antiferromagnetic"}, "notes_on_the_results": {"notes": ["In the calculated order, spins are opposed in 2/3 of the Ru–Ru pairs at 5.86 Å and in none at 8.28 Å. The real crystal's pattern can be another.", "It isn't an altermagnet, since a translation takes one spin's atoms to the other's, which makes the two spins' bands the same at every k-point. None of the orders that were searched is one.", "The remaining notes are on the crystal's structure and ground state.", "Without a U, the gap in r²SCAN of a compound with moments on an open d shell can be several times too narrow.", "The ground state leaves out spin–orbit coupling, which is strong on Ru, and can change or remove the moments, and with them the order and any gap."]}}